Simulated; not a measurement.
{"series": "Core levels after adsorption of TiBr4 on the close-packed faces of bare metals", "what_changes": "the metal", "about": "These values are gathered from the members' own records, and the series may have further members that aren't given here. A pair of members is compared in the methods that have both. The methods disagree on it if two put it in opposite orders, each by more than any stated margin, and it's otherwise too close to tell if one is within that margin. Signs are counted likewise. A percentage is null where the mean size is within the margin. Agreement between methods doesn't show that they're right.", "quantities": [{"quantity": "Ti 2p3/2 binding energy from the Fermi level, in eV", "methods_and_checks": ["Plane-wave PAW DFT in VASP 6.6.1, as the difference of total energies with and without a core hole, corrected on a surface for the hole's periodic images. Each functional takes the same structure, which r²SCAN+rVV10 in our DFT code relaxed, mostly from a learned potential's proposal. Each element's binding energies are tied to one measured line, so the functionals' agreement on their size shows little, and it's their changes between members that test them. The runs have a frozen core, and on our test molecules r²SCAN's 2p shifts of Al, Si, P and S were on average 6 to 7% larger than all-electron PySCF's, by up to 0.6 eV, and some metals' were off by as large a share or more. A small shift whose initial- and final-state parts nearly cancel can be off by a larger one. A member with unlike atoms of an element gives the sort that its note names. Unless the quantity names an element, that atom can be of another element from one member to the next, as the one that binds comes first. Outside metals each face has its own zero, its vacuum level, so a change of binding energy between faces includes that of their potentials, and spectra wouldn't show it as it stands. Members can differ in their site and coverage, and their own records have the known errors."], "members": [{"member": "bare Cu(111)", "note": "2p3/2 of Ti in TiBr4, bonded to 4 Br, and to 3 Cu of the surface; its own record has a doubt; its sort is unchecked against measurements. The runs have no spin, and for such a Ti cases with and without spin compare poorly.", "RPBE": 454.78, "PBEsol": 454.79}, {"member": "bare Mo(110)", "note": "2p3/2 of Ti in TiBr4, bonded to 4 Br, and to 4 Mo of the surface; its own record has a doubt; its sort is unchecked against measurements. The runs have no spin, and for such a Ti cases with and without spin compare poorly.", "RPBE": 453.94, "PBEsol": 453.96}, {"member": "bare Ru(0001)", "note": "2p3/2 of Ti in TiBr4, bonded to 4 Br, and to 4 Ru of the surface; its own record has a doubt; its sort is unchecked against measurements. The runs have no spin, and for such a Ti cases with and without spin compare poorly.", "RPBE": 454.39, "PBEsol": 454.39}, {"member": "bare Rh(111)", "note": "2p3/2 of Ti in TiBr4, bonded to 4 Br, and to 4 Rh of the surface; its own record has a doubt; its sort is unchecked against measurements. The runs have no spin, and for such a Ti cases with and without spin compare poorly.", "RPBE": 454.63, "PBEsol": 454.61}, {"member": "bare Ir(111)", "note": "2p3/2 of Ti in TiBr4, bonded to 4 Br, and to 4 Ir of the surface; its own record has a doubt; its sort is unchecked against measurements. The runs have no spin, and for such a Ti cases with and without spin compare poorly.", "RPBE": 454.99, "PBEsol": 454.96}]}, {"quantity": "shift from free TiBr4's Ti bonded to 4 Br, in eV", "methods_and_checks": ["Plane-wave PAW DFT in VASP 6.6.1, as the difference of total energies with and without a core hole, corrected on a surface for the hole's periodic images. Each functional takes the same structure, which r²SCAN+rVV10 in our DFT code relaxed, mostly from a learned potential's proposal. Each element's binding energies are tied to one measured line, so the functionals' agreement on their size shows little, and it's their changes between members that test them. The runs have a frozen core, and on our test molecules r²SCAN's 2p shifts of Al, Si, P and S were on average 6 to 7% larger than all-electron PySCF's, by up to 0.6 eV, and some metals' were off by as large a share or more. A small shift whose initial- and final-state parts nearly cancel can be off by a larger one. A member with unlike atoms of an element gives the sort that its note names. Unless the quantity names an element, that atom can be of another element from one member to the next, as the one that binds comes first. Outside metals each face has its own zero, its vacuum level, so a change of binding energy between faces includes that of their potentials, and spectra wouldn't show it as it stands. Members can differ in their site and coverage, and their own records have the known errors."], "members": [{"member": "bare Cu(111)", "note": "2p3/2 of Ti in TiBr4, bonded to 4 Br, and to 3 Cu of the surface; counted from free TiBr4's Ti bonded to 4 Br; its own record has a doubt; its sort is unchecked against measurements. The runs have no spin, and for such a Ti cases with and without spin compare poorly.", "RPBE": -4.35, "PBEsol": -4.04}, {"member": "bare Mo(110)", "note": "2p3/2 of Ti in TiBr4, bonded to 4 Br, and to 4 Mo of the surface; counted from free TiBr4's Ti bonded to 4 Br; its own record has a doubt; its sort is unchecked against measurements. The runs have no spin, and for such a Ti cases with and without spin compare poorly.", "RPBE": -5.36, "PBEsol": -5.06}, {"member": "bare Ru(0001)", "note": "2p3/2 of Ti in TiBr4, bonded to 4 Br, and to 4 Ru of the surface; counted from free TiBr4's Ti bonded to 4 Br; its own record has a doubt; its sort is unchecked against measurements. The runs have no spin, and for such a Ti cases with and without spin compare poorly.", "RPBE": -4.48, "PBEsol": -4.19}, {"member": "bare Rh(111)", "note": "2p3/2 of Ti in TiBr4, bonded to 4 Br, and to 4 Rh of the surface; counted from free TiBr4's Ti bonded to 4 Br; its own record has a doubt; its sort is unchecked against measurements. The runs have no spin, and for such a Ti cases with and without spin compare poorly.", "RPBE": -4.15, "PBEsol": -3.86}, {"member": "bare Ir(111)", "note": "2p3/2 of Ti in TiBr4, bonded to 4 Br, and to 4 Ir of the surface; counted from free TiBr4's Ti bonded to 4 Br; its own record has a doubt; its sort is unchecked against measurements. The runs have no spin, and for such a Ti cases with and without spin compare poorly.", "RPBE": -3.4, "PBEsol": -3.15}]}, {"quantity": "Br 3d5/2 binding energy from the Fermi level, in eV", "methods_and_checks": ["Plane-wave PAW DFT in VASP 6.6.1, as the difference of total energies with and without a core hole, corrected on a surface for the hole's periodic images. Each functional takes the same structure, which r²SCAN+rVV10 in our DFT code relaxed, mostly from a learned potential's proposal. Each element's binding energies are tied to one measured line, so the functionals' agreement on their size shows little, and it's their changes between members that test them. The runs have a frozen core, and on our test molecules r²SCAN's 2p shifts of Al, Si, P and S were on average 6 to 7% larger than all-electron PySCF's, by up to 0.6 eV, and some metals' were off by as large a share or more. A small shift whose initial- and final-state parts nearly cancel can be off by a larger one. A member with unlike atoms of an element gives the sort that its note names. Unless the quantity names an element, that atom can be of another element from one member to the next, as the one that binds comes first. Outside metals each face has its own zero, its vacuum level, so a change of binding energy between faces includes that of their potentials, and spectra wouldn't show it as it stands. Members can differ in their site and coverage, and their own records have the known errors."], "members": [{"member": "bare Cu(111)", "note": "3d5/2 of Br in TiBr4, bonded to Ti, and to 2 Cu of the surface; its sort is unchecked against measurements", "r²SCAN": 69.04, "RPBE": 69.1, "PBEsol": 69.07}, {"member": "bare Mo(110)", "note": "3d5/2 of Br in TiBr4, bonded to Ti, and to 3 Mo of the surface; its own record has a doubt; its sort is unchecked against measurements", "r²SCAN": 69.91, "RPBE": 69.95, "PBEsol": 69.95}, {"member": "bare Ru(0001)", "note": "3d5/2 of Br in TiBr4, bonded to Ti, and to 3 Ru of the surface; its own record has a doubt; its sort is unchecked against measurements", "r²SCAN": 69.61, "RPBE": 69.69, "PBEsol": 69.69}, {"member": "bare Rh(111)", "note": "3d5/2 of Br in TiBr4, bonded to Ti, and to 3 Rh of the surface; its own record has a doubt; its sort is unchecked against measurements", "r²SCAN": 68.95, "RPBE": 69.04, "PBEsol": 69.04}, {"member": "bare Ir(111)", "note": "3d5/2 of Br in TiBr4, bonded to Ti, and to Ir of the surface; its sort is unchecked against measurements", "r²SCAN": 68.57, "RPBE": 68.68, "PBEsol": 68.67}], "agreement": {"margin": 0.1, "all methods": {"on_each_member's_sign": {"agree": 5, "disagree": 0}, "on_each_pair's_order": {"agree": 9, "disagree": 0, "too_close_to_tell": 1}}, "RPBE against r²SCAN": {"on_each_member's_sign": {"agree": 5, "disagree": 0}, "on_each_pair's_order": {"agree": 9, "disagree": 0, "too_close_to_tell": 1}, "mean_difference": 0.076, "mean_absolute_difference_as_percent_of_the_mean_size": 0.1, "mean_absolute_difference_in_changes_between_members_as_percent_of_their_mean_size": 5.1}, "PBEsol against r²SCAN": {"on_each_member's_sign": {"agree": 5, "disagree": 0}, "on_each_pair's_order": {"agree": 9, "disagree": 0, "too_close_to_tell": 1}, "mean_difference": 0.068, "mean_absolute_difference_as_percent_of_the_mean_size": 0.1, "mean_absolute_difference_in_changes_between_members_as_percent_of_their_mean_size": 5.7}}}, {"quantity": "shift from free TiBr4's Br bonded to Ti, in eV", "methods_and_checks": ["Plane-wave PAW DFT in VASP 6.6.1, as the difference of total energies with and without a core hole, corrected on a surface for the hole's periodic images. Each functional takes the same structure, which r²SCAN+rVV10 in our DFT code relaxed, mostly from a learned potential's proposal. Each element's binding energies are tied to one measured line, so the functionals' agreement on their size shows little, and it's their changes between members that test them. The runs have a frozen core, and on our test molecules r²SCAN's 2p shifts of Al, Si, P and S were on average 6 to 7% larger than all-electron PySCF's, by up to 0.6 eV, and some metals' were off by as large a share or more. A small shift whose initial- and final-state parts nearly cancel can be off by a larger one. A member with unlike atoms of an element gives the sort that its note names. Unless the quantity names an element, that atom can be of another element from one member to the next, as the one that binds comes first. Outside metals each face has its own zero, its vacuum level, so a change of binding energy between faces includes that of their potentials, and spectra wouldn't show it as it stands. Members can differ in their site and coverage, and their own records have the known errors."], "members": [{"member": "bare Cu(111)", "note": "3d5/2 of Br in TiBr4, bonded to Ti, and to 2 Cu of the surface; counted from free TiBr4's Br bonded to Ti; its sort is unchecked against measurements", "r²SCAN": -2.15, "RPBE": -2.24, "PBEsol": -2.05}, {"member": "bare Mo(110)", "note": "3d5/2 of Br in TiBr4, bonded to Ti, and to 3 Mo of the surface; counted from free TiBr4's Br bonded to Ti; its own record has a doubt; its sort is unchecked against measurements", "r²SCAN": -1.5, "RPBE": -1.55, "PBEsol": -1.36}, {"member": "bare Ru(0001)", "note": "3d5/2 of Br in TiBr4, bonded to Ti, and to 3 Ru of the surface; counted from free TiBr4's Br bonded to Ti; its own record has a doubt; its sort is unchecked against measurements", "r²SCAN": -1.38, "RPBE": -1.4, "PBEsol": -1.18}, {"member": "bare Rh(111)", "note": "3d5/2 of Br in TiBr4, bonded to Ti, and to 3 Rh of the surface; counted from free TiBr4's Br bonded to Ti; its own record has a doubt; its sort is unchecked against measurements", "r²SCAN": -1.96, "RPBE": -1.94, "PBEsol": -1.71}, {"member": "bare Ir(111)", "note": "3d5/2 of Br in TiBr4, bonded to Ti, and to Ir of the surface; counted from free TiBr4's Br bonded to Ti; its sort is unchecked against measurements", "r²SCAN": -1.91, "RPBE": -1.92, "PBEsol": -1.73}], "agreement": {"margin": 0.1, "all methods": {"on_each_member's_sign": {"agree": 5, "disagree": 0}, "on_each_pair's_order": {"agree": 9, "disagree": 0, "too_close_to_tell": 1}}, "RPBE against r²SCAN": {"on_each_member's_sign": {"agree": 5, "disagree": 0}, "on_each_pair's_order": {"agree": 9, "disagree": 0, "too_close_to_tell": 1}, "mean_difference": -0.03, "mean_absolute_difference_as_percent_of_the_mean_size": 2.1, "mean_absolute_difference_in_changes_between_members_as_percent_of_their_mean_size": 13.0}, "PBEsol against r²SCAN": {"on_each_member's_sign": {"agree": 5, "disagree": 0}, "on_each_pair's_order": {"agree": 9, "disagree": 0, "too_close_to_tell": 1}, "mean_difference": 0.174, "mean_absolute_difference_as_percent_of_the_mean_size": 9.8, "mean_absolute_difference_in_changes_between_members_as_percent_of_their_mean_size": 18.0}}}, {"quantity": "shift from the substrate's own line, of a surface atom that the species has changed, in eV", "methods_and_checks": ["Plane-wave PAW DFT in VASP 6.6.1, as the difference of total energies with and without a core hole, corrected on a surface for the hole's periodic images. Each functional takes the same structure, which r²SCAN+rVV10 in our DFT code relaxed, mostly from a learned potential's proposal. Each element's binding energies are tied to one measured line, so the functionals' agreement on their size shows little, and it's their changes between members that test them. The runs have a frozen core, and on our test molecules r²SCAN's 2p shifts of Al, Si, P and S were on average 6 to 7% larger than all-electron PySCF's, by up to 0.6 eV, and some metals' were off by as large a share or more. A small shift whose initial- and final-state parts nearly cancel can be off by a larger one. A member with unlike atoms of an element gives the sort that its note names. Unless the quantity names an element, that atom can be of another element from one member to the next, as the one that binds comes first. Outside metals each face has its own zero, its vacuum level, so a change of binding energy between faces includes that of their potentials, and spectra wouldn't show it as it stands. Members can differ in their site and coverage, and their own records have the known errors."], "members": [{"member": "bare Cu(111)", "note": "2p3/2 of surface Cu bonded to 9 Cu, and to Ti of the species; its sort is unchecked against measurements", "r²SCAN": 0.43, "RPBE": 0.41, "PBEsol": 0.4}, {"member": "bare Mo(110)", "note": "3d5/2 of surface Mo bonded to 10 Mo, and to Ti and Br of the species; the mean of 2 at -0.44 and 2 at -0.09 in r²SCAN; its own record has a doubt; its sort is unchecked against measurements", "r²SCAN": -0.26, "RPBE": -0.26, "PBEsol": -0.26}, {"member": "bare Ru(0001)", "note": "3d5/2 of surface Ru bonded to 9 Ru, and to Ti and Br of the species; its own record has a doubt; its sort is unchecked against measurements", "r²SCAN": -0.25, "RPBE": -0.24, "PBEsol": -0.23}, {"member": "bare Rh(111)", "note": "3d5/2 of surface Rh bonded to 9 Rh, and to Ti and Br of the species; its own record has a doubt; its sort is unchecked against measurements", "r²SCAN": -0.03, "RPBE": -0.04, "PBEsol": -0.07}, {"member": "bare Ir(111)", "note": "4f7/2 of surface Ir bonded to 9 Ir, and to Ti of the species; its sort is unchecked against measurements", "r²SCAN": -0.31, "RPBE": -0.32, "PBEsol": -0.32}], "agreement": {"margin": 0.1, "all methods": {"on_each_member's_sign": {"agree": 4, "disagree": 0, "too_close_to_tell": 1}, "on_each_pair's_order": {"agree": 7, "disagree": 0, "too_close_to_tell": 3}}, "RPBE against r²SCAN": {"on_each_member's_sign": {"agree": 4, "disagree": 0, "too_close_to_tell": 1}, "on_each_pair's_order": {"agree": 7, "disagree": 0, "too_close_to_tell": 3}, "mean_difference": -0.006, "mean_absolute_difference_as_percent_of_the_mean_size": 3.9, "mean_absolute_difference_in_changes_between_members_as_percent_of_their_mean_size": 4.1}, "PBEsol against r²SCAN": {"on_each_member's_sign": {"agree": 4, "disagree": 0, "too_close_to_tell": 1}, "on_each_pair's_order": {"agree": 7, "disagree": 0, "too_close_to_tell": 3}, "mean_difference": -0.012, "mean_absolute_difference_as_percent_of_the_mean_size": 7.8, "mean_absolute_difference_in_changes_between_members_as_percent_of_their_mean_size": 8.8}}}]}